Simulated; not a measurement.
{"material": "amorphous Hf₀.₈B₀.₂O₁.₉ on GaN", "family": "amorphous insulators on GaN and silicon carbide", "design": {"channel": "GaN", "host": "Hf", "guest": "B", "share": 0.2, "nitrogen": 0}, "what": "one periodic stack of amorphous Hf₀.₈B₀.₂O₁.₉ and GaN(0001), with two interfaces", "formula": "Ga120Hf32B8H18N120O85", "method": "Quenched from the melt with the learned potential PET-MAD, and partly relaxed in r²SCAN with the channel's inner planes held. The barriers use this stack's line-up, HSE06 edges for the channel, and dielectric-dependent PBE0 edges for the vibrating glass. The channel is two mirrored halves, whose backs are capped with hydrogen and face each other across a gap.", "check_against_measurements": {"summary": "Barriers for holes were compared with 18 photoemission values from three groups, mostly of simple oxides on GaN. A change of insulator within one group's values was 0.63 eV off, against 1.03 eV for predicting no change, but among the metal oxides alone it was hardly better than predicting no change. Barriers for electrons failed the same check (1.6 eV off, no better than no change), and oxynitrides, the interface's own dipole and the other properties are unchecked.", "properties": {"barrier for holes": {"bar": "missed, with an error in a change of 0.63 eV, where 0.5 was allowed and predicting no change gives 1.03", "least_change_taken_as_resolved": "0.65 eV"}}, "failed": {"barrier for electrons": "an error in a change of 1.63 eV, against a bar of 0.50 and 1.60 for predicting no change"}}, "known_limit": "Against 12 measured cases on GaN and SiC, ten of this method's conduction edges were within about 0.8 eV, as often high as low. MgO's was about 3 eV too low, and that of an oxide of Al and Ti 1.5 eV too high. So a change in the barrier for electrons between insulators was no better than predicting none.", "caveats": ["By our own rule, a cell is partly crystallised if its cations' strongest Bragg peak is over half a perfect crystal's. Glassy ones have 0.15 to 0.4 of it, and some lie between.", "The hybrid's gaps of these glasses can miss those of real films by about 2 eV either way. Silica's is 9.9 eV against a measured 8.9 (Afanas'ev and Stesmans, 2000), and MgO's barriers on GaN are 2.3 eV for holes and 0.1 for electrons, against a measured 1.2 and 2.8 (Supardan and colleagues, 2019)."], "against_photoemission": "This very pair wasn't compared. In the check's HfO₂ on GaN, the barrier for holes is 0.31 eV above the median of 2 series of measurements (whose values span 1.3 eV). This design may miss by another amount.", "quench_ps": 13.8, "partly_crystallised": false, "strongest_bragg_peak_of_the_cations": 0.184, "barriers_ev": {"electrons": 2.222, "holes": 0.943}, "r2scan_gap_at_one_k_point_ev": 2.187, "largest_force_left_ev_angstrom": 0.075, "structure_from_learned_potential": {"lattice_angstrom": [[9.567, 5.524, 0.0], [-9.567, 5.524, 0.0], [0.0, 0.0, 46.48]], "sites_fractional": [["Ga", 0.9918, 0.4919, 0.6042], ["Ga", 0.1649, 0.829, 0.6042], ["Ga", 0.9993, 0.9966, 0.6048], ["Ga", 0.1637, 0.3291, 0.6036], ["Ga", 0.3265, 0.6618, 0.6042], ["Ga", 0.3273, 0.1601, 0.6043], ["Ga", 0.4986, 0.5006, 0.605], ["Ga", 0.6607, 0.8287, 0.6003], ["Ga", 0.4963, 0.9964, 0.602], ["Ga", 0.6599, 0.3281, 0.6042], ["Ga", 0.8268, 0.6638, 0.6035], ["Ga", 0.8318, 0.1616, 0.6004], ["N", 0.1596, 0.6603, 0.5901], ["N", 0.3299, 0.9966, 0.5896], ["N", 0.1637, 0.1635, 0.59], ["N", 0.3302, 0.497, 0.5904], ["N", 0.4914, 0.8275, 0.589], ["N", 0.4925, 0.3305, 0.591], ["N", 0.6604, 0.662, 0.5884], ["N", 0.8333, 0.994, 0.5891], ["N", 0.6642, 0.1634, 0.5892], ["N", 0.8269, 0.4952, 0.5907], ["N", 0.9985, 0.8296, 0.5907], ["N", 0.9984, 0.3304, 0.5894], ["Ga", 0.1659, 0.666, 0.5481], ["Ga", 0.3325, 0.9996, 0.5477], ["Ga", 0.1664, 0.1663, 0.548], ["Ga", 0.3335, 0.4999, 0.5483], ["Ga", 0.4981, 0.8321, 0.5473], ["Ga", 0.4986, 0.3333, 0.5485], ["Ga", 0.6656, 0.6652, 0.5472], ["Ga", 0.8343, 0.9991, 0.5473], ["Ga", 0.6661, 0.1666, 0.5474], ["Ga", 0.8325, 0.4993, 0.5483], ["Ga", 0.0001, 0.833, 0.5484], ["Ga", 0.0008, 0.3339, 0.5475], ["N", 0.0, 0.5, 0.534], ["N", 0.1667, 0.8333, 0.534], ["N", 0.0, 0.0, 0.534], ["N", 0.1667, 0.3333, 0.534], ["N", 0.3333, 0.6667, 0.534], ["N", 0.3333, 0.1667, 0.534], ["N", 0.5, 0.5, 0.534], ["N", 0.6667, 0.8333, 0.534], ["N", 0.5, 0.0, 0.534], ["N", 0.6667, 0.3333, 0.534], ["N", 0.8333, 0.6667, 0.534], ["N", 0.8333, 0.1667, 0.534], ["Ga", 0.0, 0.5, 0.4919], ["Ga", 0.1667, 0.8333, 0.4919], ["Ga", 0.0, 0.0, 0.4919], ["Ga", 0.1667, 0.3333, 0.4919], ["Ga", 0.3333, 0.6667, 0.4919], ["Ga", 0.3333, 0.1667, 0.4919], ["Ga", 0.5, 0.5, 0.4919], ["Ga", 0.6667, 0.8333, 0.4919], ["Ga", 0.5, 0.0, 0.4919], ["Ga", 0.6667, 0.3333, 0.4919], ["Ga", 0.8333, 0.6667, 0.4919], ["Ga", 0.8333, 0.1667, 0.4919], ["N", 0.1667, 0.6667, 0.4781], ["N", 0.3333, 1.0, 0.4781], ["N", 0.1667, 0.1667, 0.4781], ["N", 0.3333, 0.5, 0.4781], ["N", 0.5, 0.8333, 0.4781], ["N", 0.5, 0.3333, 0.4781], ["N", 0.6667, 0.6667, 0.4781], ["N", 0.8333, 1.0, 0.4781], ["N", 0.6667, 0.1667, 0.4781], ["N", 0.8333, 0.5, 0.4781], ["N", 0.0, 0.8333, 0.4781], ["N", 1.0, 0.3333, 0.4781], ["Ga", 0.1667, 0.6667, 0.436], ["Ga", 0.3333, 1.0, 0.436], ["Ga", 0.1667, 0.1667, 0.436], ["Ga", 0.3333, 0.5, 0.436], ["Ga", 0.5, 0.8333, 0.436], ["Ga", 0.5, 0.3333, 0.436], ["Ga", 0.6667, 0.6667, 0.436], ["Ga", 0.8333, 1.0, 0.436], ["Ga", 0.6667, 0.1667, 0.436], ["Ga", 0.8333, 0.5, 0.436], ["Ga", 0.0, 0.8333, 0.436], ["Ga", 1.0, 0.3333, 0.436], ["N", 0.0, 0.5, 0.4222], ["N", 0.1667, 0.8333, 0.4222], ["N", 0.0, 0.0, 0.4222], ["N", 0.1667, 0.3333, 0.4222], ["N", 0.3333, 0.6667, 0.4222], ["N", 0.3333, 0.1667, 0.4222], ["N", 0.5, 0.5, 0.4222], ["N", 0.6667, 0.8333, 0.4222], ["N", 0.5, 0.0, 0.4222], ["N", 0.6667, 0.3333, 0.4222], ["N", 0.8333, 0.6667, 0.4222], ["N", 0.8333, 0.1667, 0.4222], ["Ga", 0.0, 0.5, 0.3801], ["Ga", 0.1667, 0.8333, 0.3801], ["Ga", 0.0, 0.0, 0.3801], ["Ga", 0.1667, 0.3333, 0.3801], ["Ga", 0.3333, 0.6667, 0.3801], ["Ga", 0.3333, 0.1667, 0.3801], ["Ga", 0.5, 0.5, 0.3801], ["Ga", 0.6667, 0.8333, 0.3801], ["Ga", 0.5, 0.0, 0.3801], ["Ga", 0.6667, 0.3333, 0.3801], ["Ga", 0.8333, 0.6667, 0.3801], ["Ga", 0.8333, 0.1667, 0.3801], ["N", 0.1667, 0.6667, 0.3664], ["N", 0.3333, 1.0, 0.3664], ["N", 0.1667, 0.1667, 0.3664], ["N", 0.3333, 0.5, 0.3664], ["N", 0.5, 0.8333, 0.3664], ["N", 0.5, 0.3333, 0.3664], ["N", 0.6667, 0.6667, 0.3664], ["N", 0.8333, 1.0, 0.3664], ["N", 0.6667, 0.1667, 0.3664], ["N", 0.8333, 0.5, 0.3664], ["N", 0.0, 0.8333, 0.3664], ["N", 1.0, 0.3333, 0.3664], ["H", 0.3333, 1.0, 0.3444], ["H", 0.1667, 0.1667, 0.3444], ["H", 0.3333, 0.5, 0.3444], ["H", 0.5, 0.8333, 0.3444], ["H", 0.6667, 0.6667, 0.3444], ["H", 0.6667, 0.1667, 0.3444], ["H", 0.8333, 0.5, 0.3444], ["H", 0.0, 0.8333, 0.3444], ["H", 1.0, 0.3333, 0.3444], ["Ga", 0.0023, 0.4999, 1.0], ["Ga", 0.1668, 0.8244, 0.0005], ["Ga", 0.9996, 0.9978, 0.0072], ["Ga", 0.1647, 0.334, 0.0016], ["Ga", 0.3319, 0.6626, 0.9999], ["Ga", 0.3311, 0.1608, 0.0001], ["Ga", 0.4936, 0.4901, 0.9978], ["Ga", 0.6615, 0.8272, 0.0013], ["Ga", 0.4961, 0.9976, 0.9986], ["Ga", 0.668, 0.3305, 0.0014], ["Ga", 0.8271, 0.6596, 0.0001], ["Ga", 0.8282, 0.1661, 0.9998], ["N", 0.1665, 0.6622, 0.0152], ["N", 0.3293, 0.9947, 0.0138], ["N", 0.1656, 0.1655, 0.0146], ["N", 0.3341, 0.497, 0.014], ["N", 0.4985, 0.8329, 0.0133], ["N", 0.4975, 0.3275, 0.0137], ["N", 0.6591, 0.6601, 0.0136], ["N", 0.8309, 0.9977, 0.013], ["N", 0.6627, 0.1614, 0.0145], ["N", 0.8353, 0.4981, 0.0143], ["N", 0.9979, 0.8285, 0.0129], ["N", 0.9958, 0.3293, 0.0142], ["Ga", 0.1668, 0.6656, 0.0563], ["Ga", 0.3335, 0.9995, 0.0556], ["Ga", 0.1686, 0.1684, 0.0569], ["Ga", 0.3346, 0.5005, 0.0557], ["Ga", 0.499, 0.8336, 0.0555], ["Ga", 0.4999, 0.3332, 0.0556], ["Ga", 0.6648, 0.6649, 0.0556], ["Ga", 0.8315, 0.0003, 0.0565], ["Ga", 0.6657, 0.1658, 0.056], ["Ga", 0.8341, 0.4994, 0.056], ["Ga", 1.0, 0.8307, 0.0564], ["Ga", 0.9993, 0.3333, 0.0559], ["N", 0.0, 0.5, 0.0696], ["N", 0.1667, 0.8333, 0.0696], ["N", 0.0, 0.0, 0.0696], ["N", 0.1667, 0.3333, 0.0696], ["N", 0.3333, 0.6667, 0.0696], ["N", 0.3333, 0.1667, 0.0696], ["N", 0.5, 0.5, 0.0696], ["N", 0.6667, 0.8333, 0.0696], ["N", 0.5, 0.0, 0.0696], ["N", 0.6667, 0.3333, 0.0696], ["N", 0.8333, 0.6667, 0.0696], ["N", 0.8333, 0.1667, 0.0696], ["Ga", 0.0, 0.5, 0.1118], ["Ga", 0.1667, 0.8333, 0.1118], ["Ga", 0.0, 0.0, 0.1118], ["Ga", 0.1667, 0.3333, 0.1118], ["Ga", 0.3333, 0.6667, 0.1118], ["Ga", 0.3333, 0.1667, 0.1118], ["Ga", 0.5, 0.5, 0.1118], ["Ga", 0.6667, 0.8333, 0.1118], ["Ga", 0.5, 0.0, 0.1118], ["Ga", 0.6667, 0.3333, 0.1118], ["Ga", 0.8333, 0.6667, 0.1118], ["Ga", 0.8333, 0.1667, 0.1118], ["N", 0.1667, 0.6667, 0.1255], ["N", 0.3333, 1.0, 0.1255], ["N", 0.1667, 0.1667, 0.1255], ["N", 0.3333, 0.5, 0.1255], ["N", 0.5, 0.8333, 0.1255], ["N", 0.5, 0.3333, 0.1255], ["N", 0.6667, 0.6667, 0.1255], ["N", 0.8333, 1.0, 0.1255], ["N", 0.6667, 0.1667, 0.1255], ["N", 0.8333, 0.5, 0.1255], ["N", 0.0, 0.8333, 0.1255], ["N", 1.0, 0.3333, 0.1255], ["Ga", 0.1667, 0.6667, 0.1676], ["Ga", 0.3333, 1.0, 0.1676], ["Ga", 0.1667, 0.1667, 0.1676], ["Ga", 0.3333, 0.5, 0.1676], ["Ga", 0.5, 0.8333, 0.1676], ["Ga", 0.5, 0.3333, 0.1676], ["Ga", 0.6667, 0.6667, 0.1676], ["Ga", 0.8333, 1.0, 0.1676], ["Ga", 0.6667, 0.1667, 0.1676], ["Ga", 0.8333, 0.5, 0.1676], ["Ga", 0.0, 0.8333, 0.1676], ["Ga", 1.0, 0.3333, 0.1676], ["N", 0.0, 0.5, 0.1814], ["N", 0.1667, 0.8333, 0.1814], ["N", 0.0, 0.0, 0.1814], ["N", 0.1667, 0.3333, 0.1814], ["N", 0.3333, 0.6667, 0.1814], ["N", 0.3333, 0.1667, 0.1814], ["N", 0.5, 0.5, 0.1814], ["N", 0.6667, 0.8333, 0.1814], ["N", 0.5, 0.0, 0.1814], ["N", 0.6667, 0.3333, 0.1814], ["N", 0.8333, 0.6667, 0.1814], ["N", 0.8333, 0.1667, 0.1814], ["Ga", 0.0, 0.5, 0.2235], ["Ga", 0.1667, 0.8333, 0.2235], ["Ga", 0.0, 0.0, 0.2235], ["Ga", 0.1667, 0.3333, 0.2235], ["Ga", 0.3333, 0.6667, 0.2235], ["Ga", 0.3333, 0.1667, 0.2235], ["Ga", 0.5, 0.5, 0.2235], ["Ga", 0.6667, 0.8333, 0.2235], ["Ga", 0.5, 0.0, 0.2235], ["Ga", 0.6667, 0.3333, 0.2235], ["Ga", 0.8333, 0.6667, 0.2235], ["Ga", 0.8333, 0.1667, 0.2235], ["N", 0.1667, 0.6667, 0.2373], ["N", 0.3333, 1.0, 0.2373], ["N", 0.1667, 0.1667, 0.2373], ["N", 0.3333, 0.5, 0.2373], ["N", 0.5, 0.8333, 0.2373], ["N", 0.5, 0.3333, 0.2373], ["N", 0.6667, 0.6667, 0.2373], ["N", 0.8333, 1.0, 0.2373], ["N", 0.6667, 0.1667, 0.2373], ["N", 0.8333, 0.5, 0.2373], ["N", 0.0, 0.8333, 0.2373], ["N", 1.0, 0.3333, 0.2373], ["H", 0.3333, 1.0, 0.2592], ["H", 0.1667, 0.1667, 0.2592], ["H", 0.3333, 0.5, 0.2592], ["H", 0.5, 0.8333, 0.2592], ["H", 0.6667, 0.6667, 0.2592], ["H", 0.6667, 0.1667, 0.2592], ["H", 0.8333, 0.5, 0.2592], ["H", 0.0, 0.8333, 0.2592], ["H", 1.0, 0.3333, 0.2592], ["O", 0.3956, 0.5505, 0.7948], ["Hf", 0.2919, 0.9874, 0.7671], ["O", 0.0104, 0.5995, 0.7063], ["O", 0.3997, 0.2662, 0.8554], ["O", 0.3862, 0.7084, 0.9055], ["Hf", 0.6592, 0.4809, 0.9379], ["O", 0.2284, 0.1224, 0.9071], ["Hf", 0.9881, 0.3305, 0.9371], ["O", 0.3657, 0.452, 0.711], ["O", 0.4972, 0.0232, 0.9596], ["Hf", 0.3198, 0.4894, 0.6681], ["O", 0.9585, 0.5672, 0.8479], ["O", 0.3306, 0.6575, 0.9613], ["O", 0.7639, 0.9138, 0.687], ["Hf", 0.6418, 0.1481, 0.7229], ["Hf", 0.7945, 0.5697, 0.7089], ["Hf", 0.4139, 0.8612, 0.8764], ["O", 0.8173, 0.1795, 0.9601], ["O", 0.7445, 0.6332, 0.8607], ["Hf", 0.5581, 0.3102, 0.7746], ["O", 0.9571, 0.2753, 0.8562], ["O", 0.7983, 0.2022, 0.7522], ["O", 0.2546, 0.9048, 0.8095], ["Hf", 0.2789, 0.2939, 0.9339], ["O", 0.5167, 0.1885, 0.6873], ["O", 0.0287, 0.0059, 0.6447], ["B", 0.7361, 0.893, 0.9387], ["Hf", 0.9098, 0.8211, 0.7777], ["Hf", 0.5314, 0.2188, 0.8716], ["O", 0.6513, 0.6261, 0.9067], ["Hf", 0.3567, 0.9849, 0.6713], ["O", 0.4725, 0.4393, 0.9584], ["O", 0.792, 0.672, 0.641], ["O", 0.8526, 0.9227, 0.7446], ["B", 0.0695, 0.5696, 0.7301], ["O", 0.495, 0.5276, 0.6452], ["O", 0.0164, 0.1614, 0.6953], ["O", 0.6202, 0.5944, 0.7067], ["O", 0.711, 0.4188, 0.6809], ["O", 0.1377, 0.467, 0.6858], ["O", 0.6076, 0.8814, 0.7968], ["O", 0.159, 0.0034, 0.6856], ["O", 0.2758, 0.8022, 0.6939], ["O", 0.4285, 0.0271, 0.8468], ["O", 0.1635, 0.3259, 0.6441], ["O", 0.4734, 0.138, 0.7473], ["Hf", 0.376, 0.3664, 0.8223], ["Hf", 0.7813, 0.5521, 0.8253], ["B", 0.3703, 0.0206, 0.8209], ["O", 0.0673, 0.2232, 0.9161], ["O", 0.323, 0.8426, 0.7557], ["O", 0.262, 0.7329, 0.8512], ["Hf", 0.911, 0.4029, 0.8749], ["O", 0.1858, 0.8186, 0.644], ["B", 0.6095, 0.2967, 0.6692], ["O", 0.1134, 0.3287, 0.761], ["O", 0.8756, 0.7608, 0.6928], ["O", 0.8384, 0.1475, 0.64], ["O", 0.6452, 0.8377, 0.6397], ["O", 0.4241, 0.1308, 0.8011], ["O", 0.6759, 0.3327, 0.9617], ["O", 0.1748, 0.8039, 0.9612], ["Hf", 0.6347, 0.1685, 0.9338], ["Hf", 0.9826, 0.2828, 0.6703], ["O", 0.5432, 0.7934, 0.8584], ["O", 0.7067, 0.3903, 0.7401], ["Hf", 0.0102, 0.0346, 0.9014], ["O", 0.0976, 0.9291, 0.7575], ["O", 0.292, 0.6311, 0.6442], ["O", 0.2002, 0.5935, 0.7351], ["O", 0.0339, 0.5037, 0.9608], ["B", 0.8283, 0.4929, 0.7592], ["O", 0.5991, 0.2724, 0.6407], ["Hf", 0.7614, 0.0121, 0.7715], ["O", 0.6007, 0.9606, 0.7421], ["Hf", 0.1215, 0.68, 0.8217], ["O", 0.5425, 0.058, 0.896], ["O", 0.7812, 0.1912, 0.69], ["O", 0.9037, 0.9741, 0.7992], ["Hf", 0.313, 0.4607, 0.7554], ["O", 0.1561, 0.3276, 0.9623], ["O", 0.0746, 0.4959, 0.9069], ["B", 0.4916, 0.5953, 0.7126], ["O", 0.4775, 0.6553, 0.7398], ["O", 0.2883, 0.1371, 0.9613], ["O", 0.716, 0.349, 0.8553], ["O", 0.3976, 0.3406, 0.7693], ["O", 0.9658, 0.7157, 0.8059], ["Hf", 0.2173, 0.9656, 0.9334], ["O", 0.4743, 0.6795, 0.6895], ["Hf", 0.9805, 0.1367, 0.8308], ["Hf", 0.5557, 0.709, 0.8171], ["O", 0.9836, 0.4749, 0.6441], ["O", 0.5214, 0.9704, 0.6954], ["O", 0.7871, 0.6275, 0.9627], ["O", 0.4434, 0.5345, 0.8473], ["O", 0.9717, 0.0066, 0.861], ["O", 0.2837, 0.1019, 0.6436], ["O", 0.799, 0.9548, 0.9162], ["O", 0.1723, 0.2446, 0.8188], ["Hf", 0.4135, 0.7949, 0.7246], ["O", 0.5511, 0.284, 0.9136], ["O", 0.0971, 0.5142, 0.8029], ["O", 0.7189, 0.6884, 0.8047], ["O", 0.3544, 0.437, 0.9049], ["O", 0.0198, 0.8984, 0.9281], ["O", 0.8395, 0.627, 0.7526], ["Hf", 0.682, 0.7131, 0.6671], ["O", 0.668, 0.8321, 0.9609], ["O", 0.7904, 0.4319, 0.7875], ["O", 0.2608, 0.8471, 0.9075], ["O", 0.8016, 0.5365, 0.9025], ["O", 0.5775, 0.4118, 0.8122], ["O", 0.4942, 0.9837, 0.642], ["B", 0.7438, 0.6031, 0.8887], ["Hf", 0.6723, 0.0058, 0.6644], ["Hf", 0.1321, 0.6394, 0.6674], ["O", 0.8191, 0.2785, 0.9105], ["Hf", 0.4804, 0.6145, 0.8867], ["O", 0.8589, 0.1757, 0.8024], ["Hf", 0.9687, 0.3512, 0.7791], ["Hf", 0.2089, 0.6671, 0.9331], ["O", 0.963, 0.4976, 0.7512], ["Hf", 0.9512, 0.9642, 0.7053], ["B", 0.1518, 0.0391, 0.6574]]}, "structure_after_r2scan": {"lattice_angstrom": [[9.567, 5.524, 0.0], [-9.567, 5.524, 0.0], [0.0, 0.0, 46.48]], "sites_fractional": [["Ga", 0.9955, 0.498, 0.6041], ["Ga", 0.168, 0.8343, 0.6036], ["Ga", 0.0023, 0.001, 0.6047], ["Ga", 0.1671, 0.3343, 0.6038], ["Ga", 0.3296, 0.6661, 0.6041], ["Ga", 0.3302, 0.1653, 0.6035], ["Ga", 0.5015, 0.5057, 0.6052], ["Ga", 0.6633, 0.8338, 0.6007], ["Ga", 0.499, 0.001, 0.6018], ["Ga", 0.6633, 0.3332, 0.604], ["Ga", 0.8295, 0.6692, 0.6035], ["Ga", 0.8356, 0.167, 0.6004], ["N", 0.1631, 0.6652, 0.5899], ["N", 0.333, 0.0016, 0.5892], ["N", 0.1661, 0.1682, 0.5898], ["N", 0.3333, 0.5014, 0.5903], ["N", 0.4941, 0.8321, 0.589], ["N", 0.4958, 0.3353, 0.5909], ["N", 0.6626, 0.667, 0.5885], ["N", 0.8362, 0.9987, 0.5892], ["N", 0.6673, 0.1682, 0.5892], ["N", 0.8299, 0.5005, 0.5906], ["N", 0.0012, 0.8344, 0.5904], ["N", 0.0019, 0.3358, 0.5893], ["Ga", 0.1663, 0.6665, 0.5481], ["Ga", 0.333, 0.0001, 0.5476], ["Ga", 0.1665, 0.167, 0.548], ["Ga", 0.3339, 0.5004, 0.5484], ["Ga", 0.4984, 0.8326, 0.5474], ["Ga", 0.4991, 0.3341, 0.5485], ["Ga", 0.6657, 0.6658, 0.5474], ["Ga", 0.8346, 0.9996, 0.5474], ["Ga", 0.6665, 0.1672, 0.5475], ["Ga", 0.833, 0.5002, 0.5483], ["Ga", 0.0003, 0.8337, 0.5483], ["Ga", 0.0013, 0.3347, 0.5476], ["N", 0.0, 0.5, 0.534], ["N", 0.1667, 0.8333, 0.534], ["N", 0.0, 0.0, 0.534], ["N", 0.1667, 0.3333, 0.534], ["N", 0.3333, 0.6667, 0.534], ["N", 0.3333, 0.1667, 0.534], ["N", 0.5, 0.5, 0.534], ["N", 0.6667, 0.8333, 0.534], ["N", 0.5, 0.0, 0.534], ["N", 0.6667, 0.3333, 0.534], ["N", 0.8333, 0.6667, 0.534], ["N", 0.8333, 0.1667, 0.534], ["Ga", 0.0, 0.5, 0.4919], ["Ga", 0.1667, 0.8333, 0.4919], ["Ga", 0.0, 0.0, 0.4919], ["Ga", 0.1667, 0.3333, 0.4919], ["Ga", 0.3333, 0.6667, 0.4919], ["Ga", 0.3333, 0.1667, 0.4919], ["Ga", 0.5, 0.5, 0.4919], ["Ga", 0.6667, 0.8333, 0.4919], ["Ga", 0.5, 0.0, 0.4919], ["Ga", 0.6667, 0.3333, 0.4919], ["Ga", 0.8333, 0.6667, 0.4919], ["Ga", 0.8333, 0.1667, 0.4919], ["N", 0.1667, 0.6667, 0.4781], ["N", 0.3333, 1.0, 0.4781], ["N", 0.1667, 0.1667, 0.4781], ["N", 0.3333, 0.5, 0.4781], ["N", 0.5, 0.8333, 0.4781], ["N", 0.5, 0.3333, 0.4781], ["N", 0.6667, 0.6667, 0.4781], ["N", 0.8333, 1.0, 0.4781], ["N", 0.6667, 0.1667, 0.4781], ["N", 0.8333, 0.5, 0.4781], ["N", 0.0, 0.8333, 0.4781], ["N", 1.0, 0.3333, 0.4781], ["Ga", 0.1667, 0.6667, 0.436], ["Ga", 0.3333, 1.0, 0.436], ["Ga", 0.1667, 0.1667, 0.436], ["Ga", 0.3333, 0.5, 0.436], ["Ga", 0.5, 0.8333, 0.436], ["Ga", 0.5, 0.3333, 0.436], ["Ga", 0.6667, 0.6667, 0.436], ["Ga", 0.8333, 1.0, 0.436], ["Ga", 0.6667, 0.1667, 0.436], ["Ga", 0.8333, 0.5, 0.436], ["Ga", 0.0, 0.8333, 0.436], ["Ga", 1.0, 0.3333, 0.436], ["N", 0.0, 0.5, 0.4222], ["N", 0.1667, 0.8333, 0.4222], ["N", 0.0, 0.0, 0.4222], ["N", 0.1667, 0.3333, 0.4222], ["N", 0.3333, 0.6667, 0.4222], ["N", 0.3333, 0.1667, 0.4222], ["N", 0.5, 0.5, 0.4222], ["N", 0.6667, 0.8333, 0.4222], ["N", 0.5, 0.0, 0.4222], ["N", 0.6667, 0.3333, 0.4222], ["N", 0.8333, 0.6667, 0.4222], ["N", 0.8333, 0.1667, 0.4222], ["Ga", 0.0, 0.5, 0.3801], ["Ga", 0.1667, 0.8333, 0.3801], ["Ga", 0.0, 0.0, 0.3801], ["Ga", 0.1667, 0.3333, 0.3801], ["Ga", 0.3333, 0.6667, 0.3801], ["Ga", 0.3333, 0.1667, 0.3801], ["Ga", 0.5, 0.5, 0.3801], ["Ga", 0.6667, 0.8333, 0.3801], ["Ga", 0.5, 0.0, 0.3801], ["Ga", 0.6667, 0.3333, 0.3801], ["Ga", 0.8333, 0.6667, 0.3801], ["Ga", 0.8333, 0.1667, 0.3801], ["N", 0.1667, 0.6667, 0.3664], ["N", 0.3333, 1.0, 0.3664], ["N", 0.1667, 0.1667, 0.3664], ["N", 0.3333, 0.5, 0.3664], ["N", 0.5, 0.8333, 0.3664], ["N", 0.5, 0.3333, 0.3664], ["N", 0.6667, 0.6667, 0.3664], ["N", 0.8333, 1.0, 0.3664], ["N", 0.6667, 0.1667, 0.3664], ["N", 0.8333, 0.5, 0.3664], ["N", 0.0, 0.8333, 0.3664], ["N", 1.0, 0.3333, 0.3664], ["H", 0.3333, 1.0, 0.3444], ["H", 0.1667, 0.1667, 0.3444], ["H", 0.3333, 0.5, 0.3444], ["H", 0.5, 0.8333, 0.3444], ["H", 0.6667, 0.6667, 0.3444], ["H", 0.6667, 0.1667, 0.3444], ["H", 0.8333, 0.5, 0.3444], ["H", 0.0, 0.8333, 0.3444], ["H", 1.0, 0.3333, 0.3444], ["Ga", 0.0062, 0.5034, 0.9998], ["Ga", 0.1709, 0.8283, 0.0], ["Ga", 0.0029, 0.0006, 0.007], ["Ga", 0.1686, 0.3369, 0.0014], ["Ga", 0.3354, 0.6656, 0.9998], ["Ga", 0.3346, 0.1639, 0.9998], ["Ga", 0.4974, 0.4936, 0.9978], ["Ga", 0.6652, 0.8305, 0.001], ["Ga", 0.5009, 0.0017, 0.9984], ["Ga", 0.6716, 0.334, 0.0015], ["Ga", 0.8314, 0.6629, 0.0003], ["Ga", 0.8328, 0.1703, 0.9995], ["N", 0.1704, 0.6661, 0.015], ["N", 0.3334, 0.9981, 0.0137], ["N", 0.169, 0.1682, 0.0145], ["N", 0.3376, 0.5, 0.014], ["N", 0.5025, 0.8361, 0.0132], ["N", 0.5007, 0.3304, 0.0137], ["N", 0.6627, 0.6633, 0.0135], ["N", 0.8342, 0.0008, 0.0131], ["N", 0.6672, 0.1653, 0.0144], ["N", 0.8391, 0.5012, 0.0145], ["N", 0.0019, 0.8318, 0.0131], ["N", 0.0, 0.3328, 0.0142], ["Ga", 0.1671, 0.6661, 0.0561], ["Ga", 0.334, 0.9999, 0.0555], ["Ga", 0.169, 0.1689, 0.0567], ["Ga", 0.335, 0.5009, 0.0556], ["Ga", 0.4995, 0.8341, 0.0553], ["Ga", 0.5002, 0.3334, 0.0555], ["Ga", 0.665, 0.6652, 0.0555], ["Ga", 0.8318, 0.0007, 0.0563], ["Ga", 0.6661, 0.1662, 0.0558], ["Ga", 0.8346, 0.4998, 0.0559], ["Ga", 0.0005, 0.8311, 0.0562], ["Ga", 0.9997, 0.3337, 0.0558], ["N", 0.0, 0.5, 0.0696], ["N", 0.1667, 0.8333, 0.0696], ["N", 0.0, 0.0, 0.0696], ["N", 0.1667, 0.3333, 0.0696], ["N", 0.3333, 0.6667, 0.0696], ["N", 0.3333, 0.1667, 0.0696], ["N", 0.5, 0.5, 0.0696], ["N", 0.6667, 0.8333, 0.0696], ["N", 0.5, 0.0, 0.0696], ["N", 0.6667, 0.3333, 0.0696], ["N", 0.8333, 0.6667, 0.0696], ["N", 0.8333, 0.1667, 0.0696], ["Ga", 0.0, 0.5, 0.1118], ["Ga", 0.1667, 0.8333, 0.1118], ["Ga", 0.0, 0.0, 0.1118], ["Ga", 0.1667, 0.3333, 0.1118], ["Ga", 0.3333, 0.6667, 0.1118], ["Ga", 0.3333, 0.1667, 0.1118], ["Ga", 0.5, 0.5, 0.1118], ["Ga", 0.6667, 0.8333, 0.1118], ["Ga", 0.5, 0.0, 0.1118], ["Ga", 0.6667, 0.3333, 0.1118], ["Ga", 0.8333, 0.6667, 0.1118], ["Ga", 0.8333, 0.1667, 0.1118], ["N", 0.1667, 0.6667, 0.1255], ["N", 0.3333, 1.0, 0.1255], ["N", 0.1667, 0.1667, 0.1255], ["N", 0.3333, 0.5, 0.1255], ["N", 0.5, 0.8333, 0.1255], ["N", 0.5, 0.3333, 0.1255], ["N", 0.6667, 0.6667, 0.1255], ["N", 0.8333, 1.0, 0.1255], ["N", 0.6667, 0.1667, 0.1255], ["N", 0.8333, 0.5, 0.1255], ["N", 0.0, 0.8333, 0.1255], ["N", 1.0, 0.3333, 0.1255], ["Ga", 0.1667, 0.6667, 0.1676], ["Ga", 0.3333, 1.0, 0.1676], ["Ga", 0.1667, 0.1667, 0.1676], ["Ga", 0.3333, 0.5, 0.1676], ["Ga", 0.5, 0.8333, 0.1676], ["Ga", 0.5, 0.3333, 0.1676], ["Ga", 0.6667, 0.6667, 0.1676], ["Ga", 0.8333, 1.0, 0.1676], ["Ga", 0.6667, 0.1667, 0.1676], ["Ga", 0.8333, 0.5, 0.1676], ["Ga", 0.0, 0.8333, 0.1676], ["Ga", 1.0, 0.3333, 0.1676], ["N", 0.0, 0.5, 0.1814], ["N", 0.1667, 0.8333, 0.1814], ["N", 0.0, 0.0, 0.1814], ["N", 0.1667, 0.3333, 0.1814], ["N", 0.3333, 0.6667, 0.1814], ["N", 0.3333, 0.1667, 0.1814], ["N", 0.5, 0.5, 0.1814], ["N", 0.6667, 0.8333, 0.1814], ["N", 0.5, 0.0, 0.1814], ["N", 0.6667, 0.3333, 0.1814], ["N", 0.8333, 0.6667, 0.1814], ["N", 0.8333, 0.1667, 0.1814], ["Ga", 0.0, 0.5, 0.2235], ["Ga", 0.1667, 0.8333, 0.2235], ["Ga", 0.0, 0.0, 0.2235], ["Ga", 0.1667, 0.3333, 0.2235], ["Ga", 0.3333, 0.6667, 0.2235], ["Ga", 0.3333, 0.1667, 0.2235], ["Ga", 0.5, 0.5, 0.2235], ["Ga", 0.6667, 0.8333, 0.2235], ["Ga", 0.5, 0.0, 0.2235], ["Ga", 0.6667, 0.3333, 0.2235], ["Ga", 0.8333, 0.6667, 0.2235], ["Ga", 0.8333, 0.1667, 0.2235], ["N", 0.1667, 0.6667, 0.2373], ["N", 0.3333, 1.0, 0.2373], ["N", 0.1667, 0.1667, 0.2373], ["N", 0.3333, 0.5, 0.2373], ["N", 0.5, 0.8333, 0.2373], ["N", 0.5, 0.3333, 0.2373], ["N", 0.6667, 0.6667, 0.2373], ["N", 0.8333, 1.0, 0.2373], ["N", 0.6667, 0.1667, 0.2373], ["N", 0.8333, 0.5, 0.2373], ["N", 0.0, 0.8333, 0.2373], ["N", 1.0, 0.3333, 0.2373], ["H", 0.3333, 1.0, 0.2592], ["H", 0.1667, 0.1667, 0.2592], ["H", 0.3333, 0.5, 0.2592], ["H", 0.5, 0.8333, 0.2592], ["H", 0.6667, 0.6667, 0.2592], ["H", 0.6667, 0.1667, 0.2592], ["H", 0.8333, 0.5, 0.2592], ["H", 0.0, 0.8333, 0.2592], ["H", 1.0, 0.3333, 0.2592], ["O", 0.4239, 0.5754, 0.7952], ["Hf", 0.3184, 0.02, 0.7682], ["O", 0.0219, 0.6242, 0.705], ["O", 0.4198, 0.2803, 0.8543], ["O", 0.3984, 0.7204, 0.9059], ["Hf", 0.6708, 0.4918, 0.938], ["O", 0.2397, 0.133, 0.9064], ["Hf", 0.0, 0.3413, 0.9367], ["O", 0.38, 0.4682, 0.7117], ["O", 0.5096, 0.0326, 0.9597], ["Hf", 0.3285, 0.5016, 0.6687], ["O", 0.9799, 0.5903, 0.8479], ["O", 0.3408, 0.6653, 0.9614], ["O", 0.7741, 0.9323, 0.6867], ["Hf", 0.6559, 0.1662, 0.7234], ["Hf", 0.8074, 0.5927, 0.7096], ["Hf", 0.4332, 0.8775, 0.8772], ["O", 0.8283, 0.1873, 0.9599], ["O", 0.7707, 0.66, 0.8622], ["Hf", 0.5879, 0.3355, 0.7764], ["O", 0.9735, 0.3007, 0.8564], ["O", 0.8164, 0.2288, 0.7519], ["O", 0.2832, 0.9309, 0.8098], ["Hf", 0.2898, 0.3034, 0.9333], ["O", 0.5277, 0.207, 0.6873], ["O", 0.0362, 0.0171, 0.6443], ["B", 0.7499, 0.9055, 0.9388], ["Hf", 0.9348, 0.853, 0.7782], ["Hf", 0.5495, 0.2346, 0.872], ["O", 0.666, 0.6393, 0.9075], ["Hf", 0.3697, 0.0062, 0.6713], ["O", 0.4832, 0.4485, 0.9584], ["O", 0.7989, 0.6887, 0.6406], ["O", 0.8728, 0.949, 0.7446], ["B", 0.0847, 0.6004, 0.7289], ["O", 0.5009, 0.5391, 0.645], ["O", 0.0267, 0.1802, 0.6944], ["O", 0.6325, 0.6158, 0.7071], ["O", 0.7226, 0.4391, 0.6821], ["O", 0.1484, 0.4837, 0.686], ["O", 0.631, 0.9081, 0.7978], ["O", 0.1693, 0.0217, 0.6854], ["O", 0.291, 0.8218, 0.6923], ["O", 0.456, 0.0443, 0.8475], ["O", 0.1719, 0.3406, 0.6439], ["O", 0.4973, 0.169, 0.7475], ["Hf", 0.3987, 0.3902, 0.823], ["Hf", 0.8059, 0.585, 0.8257], ["B", 0.403, 0.0414, 0.8212], ["O", 0.0811, 0.2367, 0.9152], ["O", 0.3436, 0.876, 0.7544], ["O", 0.2866, 0.754, 0.8507], ["Hf", 0.9252, 0.4253, 0.8754], ["O", 0.1921, 0.831, 0.6431], ["B", 0.6229, 0.3173, 0.6698], ["O", 0.1384, 0.3602, 0.7604], ["O", 0.8856, 0.7809, 0.6922], ["O", 0.847, 0.1624, 0.6398], ["O", 0.6515, 0.8526, 0.6397], ["O", 0.4659, 0.1529, 0.802], ["O", 0.6869, 0.3434, 0.9622], ["O", 0.1841, 0.8146, 0.9608], ["Hf", 0.6486, 0.1802, 0.9342], ["Hf", 0.9905, 0.3026, 0.6702], ["O", 0.5653, 0.8137, 0.8601], ["O", 0.7261, 0.4228, 0.7414], ["Hf", 0.0225, 0.048, 0.9002], ["O", 0.124, 0.9636, 0.7599], ["O", 0.3027, 0.6442, 0.644], ["O", 0.2165, 0.6295, 0.7331], ["O", 0.0437, 0.5115, 0.9611], ["B", 0.851, 0.5254, 0.7596], ["O", 0.6158, 0.2943, 0.6412], ["Hf", 0.782, 0.0395, 0.7717], ["O", 0.6202, 0.9826, 0.7422], ["Hf", 0.1432, 0.7065, 0.822], ["O", 0.5592, 0.0724, 0.8971], ["O", 0.7912, 0.2101, 0.6895], ["O", 0.9256, 0.0055, 0.7991], ["Hf", 0.3401, 0.476, 0.7568], ["O", 0.1656, 0.3342, 0.9622], ["O", 0.0895, 0.5103, 0.9073], ["B", 0.5025, 0.6136, 0.7128], ["O", 0.4888, 0.6735, 0.7399], ["O", 0.295, 0.1439, 0.961], ["O", 0.7321, 0.3668, 0.8561], ["O", 0.4156, 0.3532, 0.7722], ["O", 0.9907, 0.7481, 0.8067], ["Hf", 0.2245, 0.974, 0.9325], ["O", 0.4823, 0.6943, 0.6894], ["Hf", 0.0014, 0.1666, 0.8306], ["Hf", 0.5787, 0.7358, 0.8182], ["O", 0.9948, 0.4901, 0.6439], ["O", 0.5337, 0.9901, 0.6956], ["O", 0.8004, 0.6386, 0.9626], ["O", 0.4663, 0.5562, 0.8481], ["O", 0.9891, 0.0301, 0.8599], ["O", 0.2922, 0.1153, 0.643], ["O", 0.8132, 0.9702, 0.9164], ["O", 0.1938, 0.277, 0.8193], ["Hf", 0.4243, 0.8126, 0.7243], ["O", 0.564, 0.2975, 0.9139], ["O", 0.1223, 0.5469, 0.8014], ["O", 0.7435, 0.7194, 0.8059], ["O", 0.3711, 0.4491, 0.9049], ["O", 0.0284, 0.9048, 0.9255], ["O", 0.8629, 0.6596, 0.7531], ["Hf", 0.6911, 0.73, 0.6671], ["O", 0.6805, 0.8416, 0.9606], ["O", 0.818, 0.4645, 0.7882], ["O", 0.2743, 0.8593, 0.9073], ["O", 0.8181, 0.5515, 0.9032], ["O", 0.6033, 0.4425, 0.8127], ["O", 0.5031, 0.0011, 0.6418], ["B", 0.763, 0.622, 0.8898], ["Hf", 0.682, 0.0229, 0.6645], ["Hf", 0.1453, 0.6577, 0.6669], ["O", 0.8326, 0.2945, 0.9107], ["Hf", 0.4965, 0.6297, 0.8876], ["O", 0.8848, 0.2087, 0.8016], ["Hf", 0.9922, 0.3826, 0.778], ["Hf", 0.2225, 0.6797, 0.9329], ["O", 0.9816, 0.5266, 0.7504], ["Hf", 0.9622, 0.9843, 0.7045], ["B", 0.1603, 0.0528, 0.6569]]}, "definitions": "The barrier for holes is the channel's valence edge less the insulator's, and that for electrons is the insulator's conduction edge less the channel's. By our own rule, the glass's valence edge passes over one filled level for every 20 anions, which in oxides usually puts it 0.2 to 0.7 eV under the highest, and with nitrogen can put it further. Its conduction edge passes over up to as many empty levels that are spread over fewer than ten atoms.", "run_times": ["r²SCAN and HSE06 on the channel's crystal (4 atoms): 11 s on 16 vCPUs (Intel Xeon).", "melt, quench and vibrations of the glass with PET-MAD, 6 runs (116 atoms): 1,076 to 4,463 s each on 4 vCPUs (AMD EPYC, Intel Xeon).", "r²SCAN relaxation of the glass in the DFT code, 6 runs (116 atoms): 196 to 1,174 s each on 16 vCPUs (AMD EPYC, Intel Xeon).", "levels of the glass in the DFT code, once with HSE06 and twice with dielectric-dependent PBE0, 6 runs (116 atoms): 834 to 1,668 s each on 16 vCPUs (Intel Xeon).", "melt and quench of the insulator on the channel with PET-MAD, 10 runs (293 atoms): 822 to 1,838 s each on 16 vCPUs (AMD EPYC, Intel Xeon).", "r²SCAN relaxation of the stack in the DFT code, 10 runs (383 atoms): 527 to 938 s each on 16 vCPUs (AMD EPYC, Intel Xeon)."]}